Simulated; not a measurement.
{"title": "The residual resistivity of TiSi (FeB type) with a long-range order of 0.50", "composition, at.%": {"Ti": 50.0, "Si": 50.0}, "the perfect crystal": "TiSi (FeB type), Pnma (62)", "series": ["The residual resistivity of TiSi (FeB type) as it loses its order", "The residual resistivity of silicides with a long-range order of about 0.5"], "method": "The Kubo–Greenwood formula, summed by our own script on the levels and velocities of plane-wave PAW DFT in VASP 6.6.1, in PBEsol, r²SCAN and LDA, all on structures that PBEsol relaxed at 400 eV on 2×2×2 k-points. Each method has one self-consistent run on each cell, on 8 other inequivalent k-points, at 400 eV, with a Gaussian smearing of 0.1 eV and the PBE PAW datasets Si and Ti_pv. The moments are collinear and began parallel, but were free to turn over, and no other magnetic order was tried. Each spin's resistivity is fitted alone, and the two are combined in parallel, as if no spin flipped. PBEsol comes first, since r²SCAN tends to overestimate metals' moments. Since weak moments are easily lost, each run's charge first settled without spin, and moments of 1.2 μB on each Ti then had 20 steps of plain mixing, before Pulay's. The atoms' relaxation had no spin. The perfect crystal was run without spin. A periodic cell conducts perfectly by itself, so each one's conductivity, as a mean over directions, was summed with an added scattering rate η of 0.1 to 0.5 eV (a Lorentzian's half width), and fitted to 1/(ρ + aη) + cη. The result is the cells' mean ρ, and the extrapolation is our own. The atoms are at rest, so it leaves out phonons, as well as grain boundaries, surfaces, spin–orbit coupling and localisation beyond the cell.", "structures found by": "Three supercells of different shapes each had 96 Ti and 96 Si sites. In each, 24 random atoms of each element swapped places. The long-range order is 1 less the shares of each element's sites that hold the other, so that 0 is random. Each cell was shaken and relaxed on the learned potential PET-MAD, and PBEsol then relaxed its atoms and its cell. The disorder is frozen in, and wasn't annealed. We didn't calculate whether the crystal would hold so much, or would hold it in this form, so a real film may instead have other defects, clusters or a second phase.", "our tests": "We compared about 680 of our results with about 3 defects for each 100 sites, in PBEsol, with the dilute limit by another method and program, which they needn't match exactly. In hosts with ample carriers, about 530 defects with no spin gave a median of 0.99 times that limit, with four fifths between 0.78 and 1.22 times, and all between 0.3 and 2.5. Another 70 weak scatterers, whose limit is under 5 µΩ·cm, gave 0.8 to 2.3 times, and 34 that were run with spin 0.2 to 1.9. In semimetals and other hosts with few carriers, 46 gave 0.1 to 3.3 times. That leaves out the cases that we call unresolved and ten whose guests lay in another place, and no larger amount was compared. The functionals share these errors, so their spread is no bound on them.", "lab check": "This method narrowly passed its lab check on crystals. r²SCAN (or PBEsol, for three with moments) was off by a factor of 1.32 on average, where our limit for passing is 1.35, against the measured residual resistivities of 21 crystals with 2 to 26% of vacancies or solutes. It gave 0.6 to 1.3 times the measured value, but 3.5 times for one nitride whose perfect crystal is unstable. It put in the right order all ten pairs that differ only in amount, and whose measured values differ by over 20%. None had interstitials or exchanged atoms, and none was of NiAl, TiN, Ru, Mo, Rh or Ir.", "doubts": ["Its moments began parallel, and its electrons' spins never flip. Unaligned moments or spin–orbit coupling could raise the value. r²SCAN tends to overestimate metals' moments.", "Some of these results are doubtful; see the notes after them."], "the methods' range, as % of their mean": 4, "each element's rough share of the states at the Fermi level within the atoms' spheres, in PBEsol, %": {"Ti": 93, "Si": 7}, "the first cell": {"vectors, Å": [[-12.382, 0.057, -0.345], [0.063, -15.469, -0.61], [0.397, 0.627, 15.2]], "atoms, Å": [["Si", -3.81, -7.87, 2.78], ["Si", -0.12, -10.03, 4.4], ["Si", -0.75, -9.3, 1.46], ["Si", -0.94, -7.14, 9.27], ["Si", -2.52, -9.7, 8.72], ["Si", -3.44, -8.23, 5.28], ["Si", 0.16, -8.03, 5.87], ["Si", -5.66, -10.23, 8.04], ["Si", -3.89, -8.07, 12.31], ["Si", -2.69, -9.69, 13.74], ["Si", -3.04, -7.84, 10.13], ["Si", 0.31, -8.09, 11.22], ["Si", -5.63, -10.34, 12.91], ["Si", -2.36, -6.41, 3.97], ["Si", -3.21, -5.22, 0.34], ["Si", -12.09, -5.17, 0.83], ["Si", -6.08, -7.31, 2.94], ["Si", -4.56, -3.68, 8.81], ["Si", -6.05, -8.32, 5.97], ["Si", -3.24, -5.75, 8.53], ["Si", -4.35, -5.41, 5.38], ["Si", -1.01, -4.01, 6.18], ["Si", -5.71, -5.97, 8.38], ["Si", -2.48, -6.77, 14.27], ["Si", -2.91, -4.51, 10.7], ["Si", -11.86, -4.77, 11.93], ["Si", -5.79, -6.79, 13.3], ["Si", -5.46, -1.83, 0.66], ["Si", -2.71, -3.93, 4.26], ["Si", -3.28, -0.85, 0.76], ["Si", -1.14, -1.37, 1.8], ["Si", -5.86, -3.13, 2.8], ["Si", -5.54, -2.21, 5.1], ["Si", -2.45, -2.41, 9.29], ["Si", -3.7, -0.74, 5.74], ["Si", -1.56, -1.15, 6.89], ["Si", -6.09, -1.65, 9.14], ["Si", -2.94, -2.51, 13.17], ["Si", -0.13, -0.55, 11.88], ["Si", -0.02, -12.96, 0.52], ["Si", -2.97, -11.91, 7.22], ["Si", -1.73, -14.17, 8.99], ["Si", -2.4, -12.09, 4.93], ["Si", -4.68, -13.46, 8.24], ["Si", -3.37, -11.55, 12.26], ["Si", -3.11, -11.81, 9.73], ["Si", 0.32, -11.67, 11.17], ["Si", -5.05, -13.47, 13.11], ["Si", -9.87, -8.78, 2.68], ["Si", -11.76, -10.74, -0.62], ["Si", -9.44, -10.06, 0.6], ["Si", -7.06, -10.5, 4.79], ["Si", -9.9, -7.23, 7.93], ["Si", -8.35, -10.17, 8.68], ["Si", -8.55, -8.78, 6.67], ["Si", -11.77, -10.03, 6.87], ["Si", -11.29, -9.9, 9.31], ["Si", -9.04, -10.68, 13.68], ["Si", -6.51, -8.21, 11.28], ["Si", -6.94, -5.55, 1.54], ["Si", -8.68, -6.47, 2.95], ["Si", -5.33, -4.38, 0.28], ["Si", -11.14, -6.64, 2.55], ["Si", -11.0, -4.36, 5.46], ["Si", -8.58, -5.96, 9.35], ["Si", -8.6, -4.17, 5.59], ["Si", -5.96, -4.09, 6.75], ["Si", -11.88, -6.09, 7.11], ["Si", -8.73, -6.46, 14.29], ["Si", -6.67, -3.9, 11.83], ["Si", 0.03, -6.13, 14.35], ["Si", -6.79, -0.02, 5.34], ["Si", -9.57, -1.36, 0.13], ["Si", -7.24, -0.66, 2.03], ["Si", -11.89, -2.94, 2.51], ["Si", -10.0, -0.28, 8.05], ["Si", -6.7, -14.89, 9.25], ["Si", -10.69, -2.11, 4.62], ["Si", -8.92, -2.36, 8.98], ["Si", -9.18, -0.43, 5.5], ["Si", -5.88, -0.08, 7.52], ["Si", -11.65, -2.5, 7.0], ["Si", -11.32, -3.14, 9.43], ["Si", -5.78, -0.29, 12.08], ["Si", -11.24, -2.45, 12.72], ["Si", -7.75, -13.93, 0.58], ["Si", -10.52, -13.05, 3.21], ["Si", -6.15, -12.56, 1.95], ["Si", 0.0, -15.17, 2.66], ["Si", -9.05, -14.0, 8.93], ["Si", -8.97, -12.41, 5.04], ["Si", -6.23, -12.17, 6.75], ["Si", -11.77, -13.81, 7.32], ["Si", -9.0, -14.01, 14.03], ["Si", -6.0, -12.14, 11.3], ["Si", -0.1, -14.15, 13.0], ["Ti", -1.96, -11.47, 0.79], ["Ti", -5.36, -9.37, -0.51], ["Ti", -2.45, -9.94, 3.43], ["Ti", -3.2, -9.28, 0.86], ["Ti", -5.62, -10.02, 2.44], ["Ti", -1.77, -9.78, 6.31], ["Ti", -4.28, -8.02, 7.73], ["Ti", -4.53, -10.6, 5.52], ["Ti", -1.61, -9.89, 11.17], ["Ti", -0.53, -8.48, 13.84], ["Ti", -4.73, -9.89, 10.41], ["Ti", -1.67, -6.9, 1.53], ["Ti", -4.39, -5.25, 2.69], ["Ti", -0.27, -5.11, 4.04], ["Ti", -5.02, -7.05, 0.54], ["Ti", -1.96, -6.46, 6.53], ["Ti", -0.97, -4.45, 8.71], ["Ti", -1.56, -6.38, 11.84], ["Ti", -3.98, -4.87, 13.11], ["Ti", -0.88, -3.81, 14.24], ["Ti", -4.93, -6.14, 10.69], ["Ti", -1.77, -3.81, 1.9], ["Ti", -3.64, -1.78, 3.15], ["Ti", -1.13, -1.89, 4.5], ["Ti", -3.36, -3.21, 6.65], ["Ti", -3.54, -0.33, 8.47], ["Ti", -0.2, -0.85, 9.11], ["Ti", -0.99, -2.96, 11.39], ["Ti", -3.93, -0.24, 13.67], ["Ti", -1.04, -1.03, 14.24], ["Ti", -4.56, -2.53, 11.04], ["Ti", -2.56, -0.54, 11.25], ["Ti", -5.68, -2.34, 13.61], ["Ti", -2.2, -14.27, 1.28], ["Ti", -3.72, -12.39, 2.77], ["Ti", -0.72, -12.68, 3.09], ["Ti", -5.26, -14.64, 0.35], ["Ti", -2.13, -14.61, 3.98], ["Ti", -4.56, -12.05, -0.27], ["Ti", -4.98, -14.91, 3.09], ["Ti", -1.63, -14.04, 6.52], ["Ti", -0.72, -11.72, 8.68], ["Ti", -4.35, -13.75, 5.75], ["Ti", -11.97, -12.16, 5.34], ["Ti", -1.64, -13.21, 11.26], ["Ti", -0.88, -11.51, 13.47], ["Ti", -4.31, -13.88, 10.61], ["Ti", -2.55, -13.61, 13.8], ["Ti", -7.27, -11.16, 0.1], ["Ti", -7.88, -8.33, 4.23], ["Ti", -8.44, -11.15, 2.76], ["Ti", -7.78, -8.13, 1.08], ["Ti", -11.4, -10.84, 2.04], ["Ti", -7.0, -8.08, 8.84], ["Ti", -10.03, -10.04, 4.93], ["Ti", -9.95, -6.67, 5.25], ["Ti", -7.8, -10.38, 11.37], ["Ti", -10.49, -6.98, 12.51], ["Ti", -7.78, -8.55, 13.51], ["Ti", -9.4, -8.3, 10.29], ["Ti", -10.79, -9.82, 12.07], ["Ti", -9.81, -4.17, 3.23], ["Ti", -6.78, -5.15, 4.22], ["Ti", -11.06, -8.02, 0.36], ["Ti", -9.44, -5.33, 0.86], ["Ti", -7.53, -6.3, 6.76], ["Ti", -9.87, -4.48, 7.74], ["Ti", -7.02, -4.0, 9.28], ["Ti", -7.91, -6.18, 11.79], ["Ti", -10.24, -4.56, 13.83], ["Ti", -6.94, -4.72, 14.26], ["Ti", -11.25, -5.84, 9.74], ["Ti", -9.42, -3.92, 11.03], ["Ti", -7.81, -3.03, 0.98], ["Ti", -10.14, -0.79, 2.57], ["Ti", -11.57, -2.77, 0.05], ["Ti", -7.94, -2.09, 4.02], ["Ti", -7.59, -2.07, 6.83], ["Ti", -7.64, -1.54, 11.16], ["Ti", -10.42, -0.05, 13.1], ["Ti", -6.89, 0.05, 14.44], ["Ti", -8.63, -2.45, 13.45], ["Ti", -10.26, -1.04, 10.62], ["Ti", -6.37, -12.81, 4.38], ["Ti", -11.73, -15.26, -0.27], ["Ti", -8.21, -14.26, 3.07], ["Ti", -9.9, -12.77, 0.66], ["Ti", -7.92, -14.16, 6.58], ["Ti", -9.99, -11.9, 7.46], ["Ti", -7.02, -12.36, 9.08], ["Ti", -11.68, 0.07, 5.74], ["Ti", -8.06, -14.13, 11.38], ["Ti", -10.52, -12.49, 12.83], ["Ti", -7.26, -12.41, 13.48], ["Ti", -11.41, -13.91, 9.9], ["Ti", -9.61, -11.76, 10.16]]}, "notes_on_the_results": {"doubts": ["In the relaxation up to 75% of a cell's atoms on sites moved by over 0.6 Å, so the lattice has partly rebuilt itself, and the name says only how it began.", "A cell changed its shape by 16%, which a film's surroundings might not allow."]}, "run_times": ["relaxations with the learned potential PET-MAD, and not DFT, 4 runs (192 atoms): 41 to 360 s each on 4 vCPUs (AMD EPYC).", "PBEsol relaxation, in VASP, 4 runs (192 atoms): 1,471 to 8,019 s each on 32 vCPUs (AMD EPYC, Intel Xeon).", "r²SCAN single point with optical matrix elements, in VASP, 6 runs (192 atoms): 2,264 to 17,391 s each on 32 vCPUs (AMD EPYC, Intel Xeon).", "PBEsol single point with optical matrix elements, in VASP, 6 runs (192 atoms): 1,622 to 7,859 s each on 32 vCPUs (AMD EPYC, Intel Xeon).", "LDA single point with optical matrix elements, in VASP, 6 runs (192 atoms): 1,778 to 6,982 s each on 32 vCPUs (AMD EPYC, Intel Xeon)."]}